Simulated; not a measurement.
{"formula": "AgRuF5", "space_group": "C2/c", "property": "magnetic ordering temperature, exchange couplings and magnons", "method": {"name": "r²SCAN fit to collinear orders' energies, with a classical Monte Carlo", "program": "The DFT code and UppASD 6.0.2", "known_error": "On insulators in our tests, it came within a quarter of the measured ordering temperature for 8 of 17, and was mostly too high."}, "notes": ["These values belong to the calculated collinear order, which may well not be the real one, and another order would have others.", "The couplings are from the energies of collinear orders, with the relaxed crystal held. 15 runs were made, in cells of up to 28 atoms. The k-meshes have 48 to 96 points.", "The magnons are from linear spin-wave theory without anisotropy.", "The Curie–Weiss temperature is much rougher than an ordering temperature, and can have the wrong sign where couplings compete.", "A coupling's neighbours are the number of such pairs that an atom of its first site has, on average.", "With the same couplings, quantum spins S would have mean-field and Curie–Weiss temperatures (S + 1)/S times as large as these classical ones.", "The remaining notes are on the crystal's structure and ground state.", "r²SCAN can choose the wrong magnetic order, or give one to a crystal that really has none."], "caution": "Some of these results are doubtful; see the notes after them.", "structure": {"cell": {"a": 9.015, "b": 6.755, "c": 7.583, "beta": 111.43}, "sites": [["Ag", "4e", 0, 0.4711, 0.25], ["Ru", "4a", 0, 0, 0], ["F", "4e", 0, 0.0874, 0.25], ["F", "8f", 0.0519, 0.2776, 0.9847], ["F", "8f", 0.2158, 0.0645, 0.6117]], "relaxed_in": "r²SCAN", "starting_structure": "a calculated one from the Alexandria database"}, "values": {"neel_temperature_K": null, "mean_field_temperature_K": 60, "curie_weiss_temperature_K": -59, "model_keeps_the_order": true, "magnon_bandwidth_meV": 16, "fastest_magnon_speed_km_per_s": 8.9, "slowest_magnon_speed_km_per_s": 0.85, "mean_spins_with_what_they_induce_μB": {"Ru": 2.0}, "chief_couplings": [{"pair": "Ru–Ru", "distance_Å": 3.79, "neighbours": 2, "spins": "opposed", "J_meV": -7.62}, {"pair": "Ru–Ru", "distance_Å": 5.63, "neighbours": 2, "spins": "parallel", "J_meV": 0.04}, {"pair": "Ru–Ru", "distance_Å": 5.8, "neighbours": 4, "spins": "opposed", "J_meV": -0.02}, {"pair": "Ru–Ru", "distance_Å": 7.58, "neighbours": 2, "spins": "parallel", "J_meV": 0.05}]}, "ground_state": {"method": "r²SCAN", "program": "dft", "energy_above_hull_meV_per_atom": 15, "magnetic_order": "antiferromagnetic"}, "notes_on_the_results": {"notes": ["They are fitted to E = −Σ J e·e over pairs of unit vectors, so a positive J favours parallel spins. There are 6 couplings, out to 7.6 Å, which take in those of longer bonds. Of the couplings, 2 are too small to tell from none, and taken as none. The fit misses the energies by 0.01 meV per spin, where those energies span 15 meV per spin.", "All of one atom's couplings add up to: Ru +15.5 meV. In such a sum each counts as positive where it favours this order. In the model, parallel spins lie 15 meV per spin above this order, with the structure held.", "In the model this order is stable against every small turn, so no spiral, canting or other order lies lower.", "In a classical Monte Carlo (UppASD) it orders at 8.9 K, against 60 K in mean field. Its couplings of over a twentieth of the strongest join the spins only into chains. The Monte Carlo's figure then rests on what little holds the order together, and on the shape of the sample that was simulated, so it isn't given as a value. Whether and where the real crystal orders would also depend on quantum fluctuations and on the anisotropy, which is left out.", "The remaining notes are on the crystal's structure and ground state.", "The crystal lies 15 meV per atom above another structure of this formula, one built by analogy with a form of AgGeF₅, in space group C2/c too but with its atoms arranged differently.", "Without a U, the gap in r²SCAN of a compound with moments on an open d shell can be several times too narrow.", "The ground state leaves out spin–orbit coupling, which is strong on Ru, and can change or remove the moments, and with them the order and any gap."]}, "run_times": {"this_property": ["r²SCAN single point, 15 runs (spin-polarised): from 7 s (14 atoms, 96 k-points) to 54 s (28 atoms, 54 k-points) on 16 vCPUs, summing to 7.4 min.", "UppASD, classical Heisenberg Monte Carlo temperature scan with the model's ground state and spin waves (2 spins and 10 couplings per cell, supercells of some thousands of spins): 15 s on 16 vCPUs (Intel Xeon).", "Together these used 2.0 vCPU-hours."]}}